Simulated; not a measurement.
{"formula": "Zn2TeSe", "space_group": "Cm", "property": "spin–orbit splittings at the band edges", "method": {"name": "r²SCAN with spin–orbit coupling", "program": "dft", "known_error": "In our tests on 11 semiconductors with no atom heavier than tellurium, r²SCAN's split-off energies were typically 5% under the measured ones (in Carrier and Wei, arXiv:cond-mat/0403409), while its gaps are usually too narrow, and its spin splittings have had only one test against measurement (Sakano et al., arXiv:1205.3005)."}, "notes": ["The bands, and so the gap, were made self-consistent with spin–orbit coupling, with no atom moved.", "The remaining notes are on the crystal's structure and ground state.", "The gap in r²SCAN+rVV10 is typically 20 to 30% too narrow, by our tests.", "With spin–orbit coupling a gap in r²SCAN+rVV10 is usually too narrow, so it needn't be nearer the real one than the gap without."], "structure": {"cell": {"a": 13.736, "b": 4.154, "c": 7.17, "beta": 100.22}, "sites": [["Zn", "2a", 0, 0, 0], ["Zn", "2a", 0.2363, 0, 0.7482], ["Zn", "2a", 0.4827, 0, 0.4668], ["Zn", "2a", 0.7463, 0, 0.2215], ["Te", "2a", 0.4301, 0, 0.8009], ["Te", "2a", 0.6761, 0, 0.54], ["Se", "2a", 0.1819, 0, 0.0543], ["Se", "2a", 0.9276, 0, 0.2906]], "relaxed_in": "r²SCAN+rVV10", "starting_structure": "a calculated one from the Alexandria database"}, "values": {"r²SCAN_gap_without_the_coupling_eV": 1.63, "r²SCAN_gap_with_the_coupling_eV": 1.46, "valence_top_at": "Γ", "conduction_bottom_at": "Γ", "valence_spin_splitting_meV": 0, "valence_spin_splitting_coefficient_α_eV_Å": 0.06, "conduction_spin_splitting_meV": 0, "conduction_spin_splitting_coefficient_α_eV_Å": 0.08}, "measured": ["Measured on ZnSe0.5Te0.5 (alloy, F-43m): band gap 2.12 eV.", "Measured on ZnSe0.5Te0.5 (alloy, F-43m): band gap 2.3 eV."], "ground_state": {"method": "r²SCAN+rVV10", "program": "dft", "energy_above_hull_meV_per_atom": 18, "magnetic_order": "none"}, "notes_on_the_results": {"notes": ["Without the coupling, the valence edge at Γ has three levels within 175 meV. With it, the second pair of levels there lies 135 meV lower than the first, and the third 726 meV lower. The closest fit to one threefold level has a split-off energy of 645 meV. That doesn't count as a value, since without the coupling another level lies 680 meV lower, and the coupling here may be strong enough to mingle the two.", "Without the coupling, the conduction edge isn't a threefold level that lies clear of the other bands, so it gets no split-off energy.", "Spins at the valence edge: the band's two branches lie within 1 meV of each other. Near Γ they part by 2αk, with a linear coefficient α of 0.06 eV Å roughly across [1 0 3] and next to nothing along it. The spins mix Rashba's pattern with Dresselhaus's. Their component along any one axis makes up at most 80% of their squared length, with each direction of k weighted by its splitting squared. By the same measure, Rashba's pattern makes up 15%. But the spin–orbit field that splits the branches keeps less to one axis than the spins do, since they follow it more fully along some axes than along others. The field's share, which is the largest α² over the sum of α² along α's three principal axes, is 65%, and counts as the overall share.", "Spins at the conduction edge: the band's two branches lie within 1 meV of each other. Near Γ they part by 2αk, with a linear coefficient α of 0.08 eV Å across [1 0 2] and next to nothing along it. The spins circle round the point at right angles to k, in Rashba's pattern. Their component along any one axis makes up at most 51% of their squared length, with each direction of k weighted by its splitting squared. By the same measure, Rashba's pattern makes up 100%."]}, "run_times": {"this_property": ["r²SCAN single point, 2 runs (8 atoms): 9 s (60 k-points) and 20 s (192 k-points) on 4 vCPUs (AMD EPYC).", "r²SCAN single point with band energies, 3 runs (8 atoms, 60 k-points): from 11 s (bands at 15 k-points) to 27 s (bands at 108 k-points) on 4 vCPUs (AMD EPYC), summing to 49 s.", "r²SCAN+SOC single point with band energies (8 atoms, 60 k-points, with a search for the band edges over many further k-points): 35 s on 16 vCPUs (AMD EPYC).", "Together these used 15 vCPU-minutes."]}}